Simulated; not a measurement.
{"formula": "K5V3F14", "space_group": "Cccm", "property": "Bader charges", "method": {"name": "r²SCAN+U (U = 1 eV on V), with Bader's analysis of the density", "program": "our DFT code", "known_error": "In our tests on over 100 crystals, our DFT code's and VASP's mean charges of an element differed by 0.01 e in the median, and by about 0.3 e at most, in perchlorates, where our DFT code's match a calculation with all the electrons."}, "notes": ["A Bader charge is not an oxidation state: in a salt it's usually smaller, and in an alloy it also counts how the atoms share the space.", "Our own script averages the atoms' charges, and gives any maximum of the density on a bond between two like atoms of a non-metal or metalloid to those atoms.", "The remaining notes are on the crystal's structure and ground state.", "The crystal's structure is within 0.1 Å of space group P4/mnc.", "In our tests on five chlorides and bromides, the gap in r²SCAN with a U was up to 1.5 eV too narrow. We have tested no fluoride, whose gap may be several eV too narrow.", "r²SCAN+U can choose the wrong magnetic order, or give one to a crystal that really has none.", "With a U, an order of the d orbitals can distort a crystal far more than it really does."], "caution": "The crystal's structure or ground state is in some doubt; see the notes after the results.", "values": {"mean_charges_e": {"K": 0.9, "V": 2.12, "F": -0.78}, "mean_basin_volumes_Å3": {"K": 19.4, "V": 7.8, "F": 15.4}}, "structure": {"cell": {"a": 10.7, "b": 10.734, "c": 11.714}, "sites": [["K", "4e", 0.25, 0.25, 0], ["K", "8g", 0.2117, 0, 0.25], ["K", "8h", 0, 0.2869, 0.25], ["V", "4c", 0, 0, 0], ["V", "4d", 0, 0.5, 0], ["V", "4f", 0.25, 0.75, 0], ["F", "8k", 0.25, 0.25, 0.3354], ["F", "8l", 0.0882, 0.6675, 0], ["F", "8l", 0.1682, 0.9168, 0], ["F", "16m", 0.0622, 0.1117, 0.1142], ["F", "16m", 0.1103, 0.4363, 0.114]], "relaxed_in": "r²SCAN+U (U = 1 eV on V)", "starting_structure": "a calculated one from the Materials Project"}, "ground_state": {"method": "r²SCAN+U", "program": "our DFT code", "energy_above_hull_meV_per_atom": 0, "magnetic_order": "antiferromagnetic", "kind_of_order_is_decided_in_this_method": false}, "notes_on_the_results": {"notes": ["The remaining notes are on the crystal's structure and ground state.", "The crystal's relaxation began in space group P4/mnc with 44 atoms in the primitive cell, and didn't keep that symmetry.", "The magnetic order is undecided, since the lowest states are too close to rank with confidence."]}, "run_times": {"this_property": ["Our DFT code, r²SCAN+U single point with Bader charges (44 atoms, 72 k-points, spin-polarised): 2.1 min on 16 vCPUs (AMD EPYC)."]}}